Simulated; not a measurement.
{"formula": "Sc3Hf2TaN6", "space_group": "C2/m", "property": "electric field gradients and quadrupole couplings", "method": {"name": "r²SCAN", "program": "dft", "known_error": "In our tests on 74 crystals, 83 quadrupole couplings of various elements lay typically 10% from the measured ones, and within 25% four times in five, though small ones can be far off."}, "notes": ["The gradients are for atoms at rest. Vzz is the tensor's principal value of largest size. A coupling is the size of eQVzz/h, for the isotope's tabulated quadrupole moment Q (Stone, IAEA, INDC(NDS)-0833, 2021). A site's number counts its element's sites in the structure's order.", "Spin–orbit coupling is left out, which can move the gradients at and beside Hf and Ta. In our tests it moved some heavy elements' by next to nothing, and Bi's in Bi₂Se₃ by over half."], "caution": "Some of these results are doubtful; see the notes after them.", "structure": {"cell": {"a": 5.475, "b": 9.483, "c": 5.508, "beta": 109.41}, "sites": [["Sc", "2a", 0, 0, 0], ["Sc", "4g", 0, 0.3333, 0], ["Hf", "4h", 0, 0.1671, 0.5], ["Ta", "2d", 0, 0.5, 0.5], ["N", "4i", 0.2502, 0, 0.7462], ["N", "8j", 0.2475, 0.3341, 0.7445]], "relaxed_in": "r²SCAN", "starting_structure": "a calculated one from the Alexandria database"}, "values": {"sites": {"Sc1": {"Vzz_1e21_V_per_m2": 0.61, "asymmetry": 0.43, "Vzz_axis": "towards a neighbouring N", "isotope": "45Sc", "quadrupole_coupling_size_MHz": 3.25, "highest_NQR_line_MHz": 0.684}, "Sc2": {"Vzz_1e21_V_per_m2": -0.27, "asymmetry": 0.09, "Vzz_axis": "at 82° to its shortest bond (to N)", "isotope": "45Sc", "quadrupole_coupling_size_MHz": 1.43, "highest_NQR_line_MHz": 0.306}, "Hf": {"Vzz_1e21_V_per_m2": -1.15, "asymmetry": 0.3, "isotope": "177Hf", "quadrupole_coupling_size_MHz": 93.3, "highest_NQR_line_MHz": 19.8}, "Ta": {"Vzz_1e21_V_per_m2": 1.51, "asymmetry": 0.86, "isotope": "181Ta", "quadrupole_coupling_size_MHz": 116, "highest_NQR_line_MHz": 22.8}, "N1": {"Vzz_1e21_V_per_m2": 0.79, "asymmetry": 0.06, "isotope": "14N", "quadrupole_coupling_size_MHz": 0.39, "highest_NQR_line_MHz": 0.298}, "N2": {"Vzz_1e21_V_per_m2": 0.82, "asymmetry": 0.09, "isotope": "14N", "quadrupole_coupling_size_MHz": 0.405, "highest_NQR_line_MHz": 0.312}}}, "ground_state": {"method": "r²SCAN", "program": "dft", "energy_above_hull_meV_per_atom": 55, "magnetic_order": "none"}, "notes_on_the_results": {"notes": ["At Sc2, a coarser mesh of k-points changes the gradient by 6%.", "At Hf, Ta, N1 and N2, a coarser mesh of k-points may change the gradient by up to a quarter, or by 0.04 × 10²¹ V/m² where it is small.", "Where the asymmetry is near 1, Vzz's sign and axis say little."]}, "run_times": {"this_property": ["r²SCAN single point with electric field gradients, 2 runs (12 atoms): 12 s (9×9×9 k-mesh) and 22 s (1,470 k-points) on 16 vCPUs (AMD EPYC)."]}}